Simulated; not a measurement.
{"film": "amorphous In–Zn oxide (In:Zn = 1:3)", "defect": "an oxygen vacancy", "method": "Plane-wave PAW DFT in VASP 6.6.1, with the potentials In_d, Ga_d_GW, Zn, O and H, at 450 eV, in a periodic amorphous cell of about 72 metal atoms, made self-consistent at the one k-point (¼, ¼, ¼). Each run begins with a rough one in PBEsol, which in a charged cell gives a BRMIX warning, as it starts from neutral atoms. Every run is a single point at a structure that r²SCAN relaxed in our DFT code, in a cell that a learned potential had quenched. A defect's structure is a minimum from a search about one site. It needn't be the lowest there, nor its charge the stable one. The cell has one defect for about 100 O, and a uniform background cancels any charge. Its O are matched to the perfect film's by the least movement, which also names any vacant site, and a distance from the defect is from the nearest of that site and its H. r²SCAN and LAK are meta-GGAs, and HSE06 is a screened hybrid. A shift is a core electron's binding energy, as XPS sees it, less its element's mean in the perfect cell. An initial-state shift has no hole, and is that of the depth of r²SCAN's 1s level, for the metals too. A shift with the hole comes from the cost in total energy of taking an electron from one atom's O 1s, In 3d, Ga 2p or Zn 2p shell and out of the cell, while the valence electrons relax, without spin, and the atoms and the other core electrons are held. That cost less the 1s level's depth is set against its mean over eight O, or two atoms of that metal, drawn at random from the perfect cell, and the difference is added to the initial-state shift. A defect's cell is aligned with the perfect one on the levels of the half of the atoms that lie furthest from the defect. The atoms described are any hydroxyl's O, the nearest metal to any H on metal and, where electrons are trapped, the nearby metal or pair of metals whose spheres gain most s electrons in r²SCAN. Beside an H, those must also match the metals that hold the electrons in our DFT code. If that leaves no O or no metal, the most changed one is added, which is that within 4 Å whose 1s level the defect moves most, up or down. In, Ga and Zn count as bonded to O within 2.65, 2.35 and 2.5 Å, and to H within 2.45, 2.2 and 2.25, and H to O within 1.3.", "film's_making": "The film is modelled by 7 cubic, periodic and stoichiometric cells of 153 atoms, with no surface and no hydrogen of their own. A learned potential cooled each from a melt, at 30 K/ps from 1,900 to 700 K, at no pressure. Most compositions were cooled more slowly, but those like this one then tend to crystallise. 3 more of this film's cells were dropped for beginning to crystallise. r²SCAN relaxed the cells to zero pressure, though a cube keeps a shear stress of about 1 GPa, and aged them: it put a vacancy (neutral, and +2) or a proton at each O, or a hydride beside each metal atom, relaxed, undid that and relaxed again, and kept any form that was over 0.04 eV lower with no O–O or metal–metal bond. A wider search can still find lower ones. A sputtered or ALD film isn't made so, and its structure may differ.", "known_errors": "An initial-state shift can have the wrong sign beside a defect: in our first 450 or so defects, r²SCAN's hole added 0.4 to 1.0 eV at a hydroxyl, and took 0.3 to 1.0 eV from a metal with trapped electrons, 0.2 ± 0.1 from a hydride's metal and 0.1 ± 0.2 from an O beside a vacancy. Beside a charged defect that was alone, with no free carriers, the shifts would be roughly 0.2 eV higher for each positive charge and lower for each negative one, which can be 100% of them, and that isn't added. The few drawn atoms leave the zero of the shifts with a hole unsure by about 0.04 eV, or 8% of a shift of 0.5 eV. In five defects' cells, a cutoff of 600 eV or four k-points moved r²SCAN's shifts by at most 0.01 eV, or 2% of their mean size. Between gases, such shifts were within about 5% of those of PySCF with all electrons, though each metal had only two or three gases. No larger cell was tried, and no second code has repeated a film.", "lab_check": "Against hydroxyls' measured O 1s shifts in eight crystalline hydroxides and oxyhydroxides, r²SCAN's were 14% (0.16 eV) off on average, mostly too small, which passes our bar of 25%. LAK's and HSE06's were 12% off. In amorphous InGaZnO₄, ZnGa₂O₄ and ZnAl₂O₄, seven separations of O 1s from a metal's line, less the same in that metal's own oxide, were 92% (0.23 eV) off in r²SCAN, which misses that bar, though the sources themselves scatter by 0.1 to 0.3 eV. The shifts of metal–metal bonds in GaSe and InSe had the right sign and were 33% too small, but are too few for a test. No shift at a vacancy or a hydride was checked.", "series": "XPS shifts: oxygen vacancies in amorphous In–Zn oxide (In:Zn = 1:3)", "cell": {"name": "cell 7, site 129", "atoms_with_no_defect": "In18 Zn54 O81", "side_Å": 12.42, "film's_density_g/cm³": 6.03}, "charge": "0", "metals_about_the_vacant_site_in_the_perfect_film": "InZn3", "atoms_within_4_Å_of_the_defect_or_described_below,_by_their_numbers_in_this_cell,_xyz_in_Å": "the vacant site: 0.00 0.00 0.00; Zn 57: -0.30 0.19 1.51; Zn 32: -1.16 -1.21 -0.57; Zn 36: 1.39 -1.08 -0.30; In 8: -0.43 2.51 -0.29; O 117: 0.46 2.11 1.66; O 95: 1.96 -0.33 -2.11; O 89: 0.79 -0.95 2.75; O 126: -0.47 1.88 -2.32; O 141: -0.80 -1.34 -2.62; Zn 59: 0.29 0.14 -3.05; O 91: -2.39 1.96 0.17; O 151: 3.15 -0.18 0.28; O 116: -3.07 -0.74 -0.45; O 142: 1.78 2.60 -0.89; O 110: -1.71 0.93 2.78; O 79: 1.74 -2.82 0.72; Zn 64: 2.99 1.12 -1.18; O 144: -0.95 -3.20 -0.68; In 7: 2.92 -1.04 2.21", "about_this_form": ["In r²SCAN this form's highest filled level lies 0.3 to 0.7 eV under the conduction edge. ", "The perfect film here is a lower form of the cell, to which the search for this defect led, though the drawn atoms are the first form's."], "atoms": [{"line": "O 1s of atom 117", "is": "the most changed O within 4 Å", "neighbours_(and_how_many_O_each_metal_has)": "Zn at 2.06 Å (3 O), In at 2.12 Å (5 O), In at 2.17 Å (5 O), In at 2.33 Å (6 O)", "from_the_defect_Å": 2.72, "in_the_perfect_film": "Zn at 2.09 Å (4 O), In at 2.17 Å (6 O), In at 2.26 Å (6 O), In at 2.27 Å (6 O), Zn at 2.34 Å (4 O)", "moved_from_there_Å": 0.37, "initial-state_shift_in_r²SCAN_eV": 0.17, "of_which_the_change_from_the_perfect_film_eV": 0.15, "shift_with_the_hole_eV": {"r²SCAN": -0.12, "LAK": -0.12, "HSE06": -0.12}}, {"line": "Zn 2p of atom 32", "is": "a metal with a share of the trapped electrons", "neighbours": "O at 1.97, 2.00 and 2.09 Å; nearest metal Zn at 2.57 Å", "from_the_defect_Å": 1.78, "in_the_perfect_film": "O at 1.93, 1.97, 1.97 and 2.04 Å; nearest metal Zn at 2.91 Å", "moved_from_there_Å": 0.21, "s_electrons_gained_in_r²SCAN": 0.05, "initial-state_shift_in_r²SCAN_eV": 0.45, "of_which_the_change_from_the_perfect_film_eV": 0.85, "shift_with_the_hole_eV": {"r²SCAN": -0.24, "LAK": -0.35, "HSE06": -0.32}}], "other_atoms_within_4_Å": {"columns": "the atom (and its neighbours), its distance from the defect in Å, its initial-state shift in r²SCAN, and the change in that from the perfect film, in eV", "rows": ["Zn 57 (3 O, was 4 O) 1.55 0.70 0.69", "Zn 36 (3 O, was 4 O) 1.78 0.85 0.62", "In 8 (5 O, was 6 O) 2.57 0.25 0.26", "O 95 (Zn4) 2.90 -0.02 -0.03", "O 89 (In2Zn2) 3.01 0.22 -0.09", "O 126 (InZn3) 3.02 0.11 -0.12", "O 141 (Zn4) 3.05 -0.20 0.00", "Zn 59 (4 O) 3.07 0.01 0.08", "O 91 (In2Zn) 3.10 -0.57 0.14", "O 151 (InZn3) 3.16 -0.21 0.11", "O 116 (In2Zn2) 3.19 -0.04 0.01", "O 142 (In2Zn2, was In3Zn) 3.28 0.08 0.03", "O 110 (InZn3) 3.39 -0.13 -0.10", "O 79 (In2Zn3) 3.40 -0.04 0.04", "Zn 64 (4 O) 3.40 0.17 -0.01", "O 144 (Zn4) 3.41 -0.53 -0.02", "In 7 (6 O) 3.81 -0.04 -0.05"]}, "initial-state_shifts_in_r²SCAN_of_the_cell's_80_O": {"mean_change_from_the_perfect_film_of_the_12_within_4_Å_eV": 0.01, "greatest_eV": {"here": 0.68, "at_the_same_sites_in_the_perfect_film": 0.71}, "number_over_+0.8_eV": {"here": 0, "at_the_same_sites_in_the_perfect_film": 0}}, "mean_seconds_for_one_hole_on_16_vCPUs,_with_the_last_two_starting_from_r²SCAN's_orbitals": {"the start in PBEsol": 167, "r²SCAN": 280, "LAK": 378, "HSE06": 1924}, "run_times": ["r²SCAN ground state, with core levels and field gradients, in VASP, 2 runs (152 to 153 atoms): 467 to 478 s each on 16 vCPUs (AMD EPYC, Intel Xeon).", "single points with a core hole in r²SCAN, then LAK, then HSE06, in VASP, 2 runs (152 atoms): 2,294 to 3,208 s each on 16 vCPUs (AMD EPYC, Intel Xeon).", "LAK ground state, with core levels and field gradients, in VASP (152 atoms): 537 s on 16 vCPUs (Intel Xeon).", "HSE06 ground state, with core levels and field gradients, in VASP (152 atoms): 3,005 s on 16 vCPUs (AMD EPYC)."]}